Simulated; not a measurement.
{"formula": "MnFeCo2", "space_group": "P4/mmm", "property": "relaxed structure and formation energy", "method": {"name": "r²SCAN", "program": "dft", "known_error": "On magnetic metals in our tests, it missed measured formation enthalpies by 0.08 eV per atom and volumes by 2% on average. Its competing phases and elements may have used one too. Put on one zero, their energies agreed within 0.13 meV per atom in nine of ten, but about one magnetic run in fifty ended in another state."}, "notes": ["A learned potential took the relaxation's first steps, and DFT finished it. No distortion of lower symmetry was looked for, except any that an order of spins or orbitals brings, so the crystal may be unstable against one.", "The hull is built from a list of measured and predicted phases of these elements, in the same method. Most of those were relaxed by a learned potential and then loosely by DFT, which in a few left the potential's cell as it was.", "In our tests the cohesive energies of 22 transition metals missed by 0.4 eV per atom on average, and a compound carries its elements' errors in proportion.", "The states at the Fermi level are averaged over about 0.1 eV.", "The formation energy is relative to antiferromagnetic δ-Mn (lower in r²SCAN than its usual form), ferromagnetic bcc Fe and ferromagnetic fcc Co (lower in r²SCAN than its usual form).", "r²SCAN puts the magnetic metals Cr, Fe and Co too low in energy beside many of their compounds, so one that has been made can seem unstable, most of all where that element is among its competing phases. In our tests, the formation energies of CoSb, Co₂P, Zr₂Co, HfCo₂, FeGe, FeSi and Cr₃Si lay about 0.1 to 0.2 eV per atom above measured ones, but those of Pt's alloys with Cr or Fe (CrPt₃, FePt, FePt₃ and Fe₃Pt) lay about as far below.", "r²SCAN can give a metal moments that are too large, or that the real one lacks, and can choose the wrong order."], "structure": {"cell": {"a": 4.023, "c": 2.838}, "sites": [["Mn", "1a", 0, 0, 0], ["Fe", "1c", 0.5, 0.5, 0], ["Co", "2e", 0, 0.5, 0.5]], "relaxed_in": "r²SCAN", "before_relaxation": {"source": "a calculated one from the Alexandria database", "space_group": "P4/mmm", "cell": {"a": 4.043, "c": 2.849}, "sites": [["Mn", "1a", 0, 0, 0], ["Fe", "1c", 0.5, 0.5, 0], ["Co", "2e", 0, 0.5, 0.5]]}}, "values": {"formation_energy_eV_per_atom": -0.203, "energy_above_hull_meV_per_atom": 15, "cohesive_energy_eV_per_atom": 4.54, "band_gap_eV": 0.0, "states_at_fermi_level_per_eV_per_atom": 0.32, "unenhanced_sommerfeld_coefficient_mJ_per_K2_per_mol_of_atoms": 0.76, "density_g_per_cm3": 8.27, "volume_Å3_per_atom": 11.48, "magnetic_order": "ferromagnetic", "kind_of_order_is_decided_in_this_method": true, "net_moment_μB_per_formula_unit": 9.07, "dimensions_of_bonding": 3, "is_polar": false, "nearest_neighbours_Å": {"Fe–Co": 2.46, "Mn–Co": 2.46}, "neighbours": {"Mn": "8 Co at 2.46 Å, 2 Mn at 2.84 Å and 4 Fe at 2.84 Å", "Fe": "8 Co at 2.46 Å, 2 Fe at 2.84 Å and 4 Mn at 2.84 Å", "Co": "4 Mn at 2.46 Å, 4 Fe at 2.46 Å and 6 Co at 2.84 Å"}, "lowest_mixture_of_other_formulas": [{"formula": "MnFe3Co4", "space_group": "P4/mmm", "share_of_atoms": 0.667, "formation_energy_eV_per_atom": -0.233, "structure_is_from": "Alexandria"}, {"formula": "MnCo2", "space_group": "Cmmm", "share_of_atoms": 0.167, "formation_energy_eV_per_atom": -0.151, "structure_is_from": "our own calculations"}, {"formula": "Mn2Co", "space_group": "I4/mmm", "share_of_atoms": 0.167, "formation_energy_eV_per_atom": -0.227, "structure_is_from": "our own calculations"}], "energy_above_that_mixture_meV_per_atom": 15}, "notes_on_the_results": {"notes": ["Another structure of this formula, one built by analogy with a form of MnNiAl₂, in space group P4/mmm too, lies 3 meV per atom above the crystal, which counts as a tie, and has nearly the same volume.", "The relaxed crystal is itself among the listed phases, one from Alexandria."]}, "run_times": {"relaxation_and_ground_state": ["The learned potential PET-OMat, first guess at the structure, which DFT may not use (4 atoms): 9 s on 4 vCPUs (Intel Xeon).", "r²SCAN single point, 15 runs (spin-polarised): from 5 s (4 atoms, 900 k-points, light settings) to 62 s (8 atoms, 936 k-points) on 4 vCPUs, summing to 3.9 min.", "r²SCAN single point (8 atoms, 8×8×8 k-mesh, spin-polarised, light settings): 11 s on 16 vCPUs (Intel Xeon).", "r²SCAN relaxation, 4 runs (spin-polarised): from 9 s (4 atoms, 800 k-points, 4 steps) to 69 s (8 atoms, 420 k-points, 7 steps) on 4 vCPUs, summing to 2.5 min.", "r²SCAN relaxation (4 atoms, 4,608 k-points, spin-polarised, 6 steps): 19 s on 16 vCPUs (AMD EPYC).", "r²SCAN single point, 2 runs (4 atoms, 882 k-points, spin-polarised, light settings): 1.7 to 2.2 min each on 4 vCPUs (Intel Xeon).", "r²SCAN single point with band energies (4 atoms, 4,608 k-points, bands at 385 k-points, spin-polarised): 26 s on 4 vCPUs (Intel Xeon 6975P-C).", "Together these used 52 vCPU-minutes."]}}